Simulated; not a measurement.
{"formula": "Bi5Ga3Cl12", "space_group": "R-3c", "property": "orbital make-up of the electronic states", "method": {"name": "r²SCAN+rVV10, with Löwdin's projections of the states", "program": "our DFT code", "known_error": "In our tests on 61 crystals, our DFT code and VASP agreed within 0.05 eV on a centre and 1 point on a share nine times in ten, but another choice of orbitals often changes a share by 10 to 60% of itself, and typically moves a centre by 0.1 eV, or by 0.3 for an early metal's d and 0.7 for a metal's p."}, "notes": ["Our DFT code projects the states on free atoms' orbitals, made orthogonal by Löwdin's method, and our own script averages over energy, so counts and shares are approximate.", "A shell's centre is the mean energy of the middle 80% of its filled states, over all its element's atoms, and its marks are the means around their 10% and 90% points. Its count includes its share of the bonds, so a formally empty shell has one too.", "Energies are from the valence-band top, and states are counted down to −17 eV. A shell may have gaps between its marks, so its centre is a mean and needn't be a level. Weight in a distant band can pull a mark far out, and the centre too.", "The shares of the highest filled and the lowest empty state are means over any states that are degenerate with them. Those within 0.3 eV can differ, since a flatter band nearby can outweigh that state.", "The rest of the states lies in shells that aren't named, such as most elements' outer s, or in no orbital, as between the atoms.", "These states are calculated without spin–orbit coupling, which would split Bi 6p.", "The remaining notes are on the crystal's structure and ground state.", "A measured crystal that otherwise matches it is reported with a distortion to a lower symmetry, which the calculated one lacks.", "Without spin–orbit coupling, the gap in r²SCAN+rVV10 of a compound of Pb, Bi or Po can be far wider than the real one, as it is in PbTe and Bi₂Te₃.", "With spin–orbit coupling a gap in r²SCAN+rVV10 is usually too narrow, so it needn't be nearer the real one than the gap without."], "caution": "The crystal's structure or ground state is in some doubt; see the notes after the results.", "structure": {"cell": {"a": 11.753, "c": 29.937}, "sites": [["Bi", "12c", 0, 0, 0.1714], ["Bi", "18e", 0.1606, 0, 0.25], ["Ga", "18e", 0.5256, 0, 0.25], ["Cl", "36f", 0.0046, 0.4226, 0.1902], ["Cl", "36f", 0.0559, 0.2169, 0.4095]], "relaxed_in": "r²SCAN+rVV10", "starting_structure": "a measured one from the Crystallography Open Database"}, "values": {"filled_shells": {"Bi 6s": {"electrons_per_atom": 1.9, "centre_eV": -9.46, "lower_mark_eV": -12.2, "upper_mark_eV": -5.3}, "Bi 6p": {"electrons_per_atom": 2.6, "centre_eV": -1.36, "lower_mark_eV": null, "upper_mark_eV": -0.1}, "Ga 4s": {"electrons_per_atom": 0.9, "centre_eV": -8.74, "lower_mark_eV": -15.5, "upper_mark_eV": -6.0}, "Ga 4p": {"electrons_per_atom": 1.5, "centre_eV": null, "lower_mark_eV": null, "upper_mark_eV": -3.0}, "Cl 3p": {"electrons_per_atom": 5.4, "centre_eV": -2.43, "lower_mark_eV": -4.5, "upper_mark_eV": -1.3}}, "shares_within_0.3_eV_of_the_valence_band_top_percent": {"Bi 6p": 68, "Cl 3p": 25, "Bi 6s": 3, "the rest": 3}, "shares_within_0.3_eV_of_the_conduction_band_bottom_percent": {"Bi 6p": 88, "Cl 3p": 8, "Bi 6s": 1, "the rest": 3}, "shares_of_the_highest_filled_state_percent": {"Bi 6p": 67, "Cl 3p": 27, "Bi 6s": 3, "Ga 4p": 1, "the rest": 3}, "shares_of_the_lowest_empty_state_percent": {"Bi 6p": 90, "Cl 3p": 6, "Bi 6s": 1, "the rest": 3}}, "ground_state": {"method": "r²SCAN+rVV10", "program": "our DFT code", "energy_above_hull_meV_per_atom": 0, "magnetic_order": "none"}, "notes_on_the_results": {"notes": ["Part of Ga 4p lies far down, among the s bands, which pull its lower mark down to −15.5 eV, and can pull its centre too, which comes out at −8.03 eV, so neither is given as a value.", "Part of Bi 6p lies far down, among the s bands, which pull its lower mark down to −6.6 eV, so that isn't given as a value.", "The remaining notes are on the crystal's structure and ground state.", "The crystal's relaxation began in space group R3c with 40 atoms in the primitive cell, and ended within 0.03 Å of the higher symmetry of space group R-3c.", "The ground state's band edges weren't searched for again with spin–orbit coupling, so its gap with that may be too wide."]}, "run_times": {"this_property": ["Our DFT code, r²SCAN+rVV10 single point with density of states (40 atoms, 3×3×3 k-mesh, 6×6×6 k-mesh for the density of states): 4.3 min on 16 vCPUs (AMD EPYC)."]}}